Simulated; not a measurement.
{"title": "HF replacing NH₂ on (*O)₃Si(NH₂), on α-cristobalite SiO₂(101) with 4.9 single silanols per nm²", "sort": "exchange of an end group", "process": "chemical etching, by neutral molecules or atoms in a vacuum, with no ions, light or solvent", "equation": "(*O)₃Si(NH₂) + HF(g) → (*O)₃SiF + NH₃(g)", "notation": "A star marks an atom that is bound to the rest of the solid, a dot a dangling bond, and (g) one molecule or atom in the gas.", "surface": "α-cristobalite SiO₂(101) with 4.9 single silanols per nm². On the reacting Si atom, NH₂ took the place of OH.", "molecules": ["HF, hydrogen fluoride"], "series": [{"series": "A molecule breaks one of a surface atom's bonds (the proton's relay: none; the surface: α-cristobalite SiO₂(101) with 4.9 single silanols per nm²; the site: 1; the bond: to NH₂; the atom's end groups: (NH₂); the atom's bonds to the solid: 3)", "what_changes": "the etchant", "here": "HF"}, {"series": "A molecule breaks one of a surface atom's bonds (the etchant: HF; the surface: α-cristobalite SiO₂(101) with 4.9 single silanols per nm²; the site: 1; the bond: to NH₂; the atom's end groups: (NH₂); the atom's bonds to the solid: 3)", "what_changes": "the proton's relay", "here": "none"}, {"series": "A molecule breaks one of a surface atom's bonds (the etchant: HF; the proton's relay: none; the surface: α-cristobalite SiO₂(101) with 4.9 single silanols per nm²; the site: 1; the atom's bonds to the solid: 3; the kind of bond: an end group's)", "what_changes": "the atom's end groups", "here": "(NH₂), bond to NH₂"}, {"series": "A molecule breaks one of a surface atom's bonds (the etchant: HF; the proton's relay: none; the atom's end groups: (NH₂); the atom's bonds to the solid: 3; the kind of bond: an end group's)", "what_changes": "the surface and its site", "here": "α-cristobalite SiO₂(101) with 4.9 single silanols per nm²; site 1; (*O)₃Si(NH₂); bond to NH₂"}], "method": {"slab": "The slab was cut from the bulk crystal, with two sheets of tetrahedra. Its lowest layers are held at the bulk's places, and their cut bonds are capped with H. Its top was annealed with the learned potential PET-MAD-S 1.6, and r²SCAN+rVV10 then chose among several forms. For this record DFT relaxed all but the 40 held atoms of the slab's 113 (Si₃₂NH₁₇O₆₃), in a periodic cell of 12.86 by 12.86 Å at 99° (1.63 nm²) that is 25 Å high. The cell's sides and the held atoms' places were set beforehand, with our DFT code, another plane-wave PAW code.", "dft": "Plane-wave PAW DFT in VASP 6.6.1, with a cutoff of 500 eV, the Γ point alone, Gaussian smearing of 0.01 eV and a dipole correction. Each gas is one molecule in a box, at the same cutoff. The PAW datasets are VASP's F_GW_new, H_GW, N_GW_new, O_GW_new and Si, whose projectors are applied in real space on slabs. Structures were converged on r²SCAN+rVV10's own forces, to 0.03 eV/Å unless a doubt says otherwise, by our optimiser, in which a learned potential only chooses the next point. Each energy is then a single point from a fresh start, with its total moment held at a whole number. Where a closed shell on a slab had orbitals that polarise easily, or a narrow gap, a start with opposed moments was tried too, and a triplet if that won, if the gap was narrow or, in r²SCAN+rVV10, if one atom had filled and empty levels close together. A molecule with a small gap was tried at other total moments. Other methods began from r²SCAN+rVV10's moments, and on a slab kept an open shell's total. The lowest state is given, and that search can miss a lower one. The values in HSE06-D3(BJ), rev-vdW-DF2 and RPBE are such single points on r²SCAN+rVV10's structures, and not those methods' own minima or saddles. RPBE has no dispersion term, so can put a state that dispersion binds, as it does a large adsorbed molecule, far too high. Short launches in RPBE start each run, seed its spins, and print the charges of r²SCAN+rVV10's orbitals, which they then hold still. Their energies and forces, of which VASP can warn, aren't used. HSE06's exact exchange is on VASP's coarser grid (PRECFOCK = Fast), which by an estimate puts about 1% of such cases off by 0.02 to 0.05 eV, or over 10% of a small value.", "search": "Paths were searched with the potential PET-MAD (PET-MAD-S 1.6, learned from r²SCAN without spin), with D3(BJ) added. From 1 choice of reacting atoms it relaxed 177 poses with the bonds half made, tried to climb from 26 of them to saddles, and drove the bonds from 16 other starts, and found 39 paths, repeats included. 5 of the lowest paths were then tried in DFT. The record gives one that runs downhill from the gas if there is one, and otherwise the lowest, preferring those without side reactions. Each saddle has a negative curvature in DFT, and was followed down on both sides. A lower path, or another reaction altogether, may exist. Any barrier between the gas and the path's start wasn't searched for in DFT. Beside those counts, a second search from 31 new starts, with another learned potential, offered DFT two further paths. The path that is given came from it. The lowest product was also sought by a second search, from new starts. Adsorbed forms were then sought again, by 113 relaxations on PET-MAD, this time also keeping those in which a proton passes to a base. Some began on the nearby NH₂ groups, which was only tried for hydrogen halides. DFT relaxed none of the new forms.", "clusters": "A value “on a cluster” is the slab's in HSE06-D3(BJ), plus the named method's less HSE06-D3(BJ)'s on H10FNO7Si3, which is cut from each structure around the reacting atoms, with H on its 6 cut bonds. A gas is its own cluster. Those runs are PySCF's, all-electron and scalar-relativistic (X2C), with density fitting and no counterpoise correction. The functionals are in x2c-TZVPPall with added diffuse functions, and the VV10 and rVV10 terms are evaluated on densities that were converged without them. Whatever the cluster leaves out, such as most of a molecule's binding by dispersion, stays the hybrid's. As a test of the cut, the change from r²SCAN+rVV10 to HSE06-D3(BJ) in the barrier differs by 0.02 eV between cluster and slab, or 2% of that value. In six steps of deposition, ωB97M-V's values on a cluster lay a mean 0.07 eV (6%) from its values on the whole slab in our DFT code, mostly binding more, and 0.19 eV (25%) for one adsorption.", "zero_point_terms": "They are harmonic, from the vibrations of 9 atoms at and around the reacting bonds, with all the others held. DFT's are from central differences of 0.03 Å, which soften the turning of an X–H, so that a free H₂'s or HF's reads up to about 200i cm⁻¹. "}, "known_errors": ["Where 17 saddles from the same search were set against experiments, mostly for small molecules on silicon and metals, r²SCAN+rVV10's energy from the gas was off by 0.38 eV on average (70% of their mean size), and too low in 16. Against seven measured activation energies of eliminations from silanes, halodisilanes and germanes in the gas, r²SCAN+rVV10 with zero-point terms was off by 0.18 eV on average (8%), and missed our mark on the changes between like reactions (0.28 eV off, or about 100% of their mean size). On those molecules ωB97M-V (7%) and CCSD(T) (5%) met our marks. The highest step of one atom's removal didn't predict the measured activation energies of eight whole etches of Si and SiO₂, and missed our mark. Three of those, all by halogens or their atoms, had a stage for which no path to a stable product was found, and the other five were off by 0.8 eV on average (about 80%). These checks, and any counts of repeated searches, are from calculations in our DFT code, another code. The quickest 26 of 28 steps that were searched afresh in both codes had the same sort of outcome, though in one a search found only a part of the path. Their r²SCAN+rVV10 barriers and other energies differed by a mean 0.018 eV (under 2%), and by at most 0.05 eV but for two reaction energies (0.13 and 0.28 eV), whose searches probably found different products. The other 2 weren't compared.", "In a random 44 steps with a whole barrier, a harder search from another seed moved that by a mean 0.04 eV (3%), and lowered no highest saddle by over 0.05 eV, but in two it found only a barrier 0.3 or 0.5 eV (5 or 48%) higher. Of eight with a partial or stray path, it lowered one by 1.05 eV (75% of those barriers' mean). Of 11 with no barrier, it gave a saddle in one. ", "Energies are electronic ones, extrapolated to no smearing, with no zero-point, thermal or entropy terms and no spin–orbit coupling. They hold for this slab and coverage, and the slab's size wasn't varied for this case.", "A lower adsorbed form may still lie nearby. "], "reacting_bonds": {"mechanism_searched": "The reacting Si atom gains F, and the N atom from which it parts gains H.", "site_and_mechanism": "directly", "bonds_to_form": ["Si81–F114", "N111–H115"], "bonds_to_break": ["F114–H115", "Si81–N111"]}, "outcome": "Two saddles were found on the path.", "values": [{"quantity": "barrier", "definition": "The energy of saddle 1 less that of the path's start. It's the path's largest rise from a minimum to a later saddle.", "eV": {"r²SCAN+rVV10": 0.98, "HSE06-D3(BJ)": 1.04, "rev-vdW-DF2": 0.9, "RPBE": 1.02, "ωB97M-V on a cluster": 0.94}, "agreement": "The slab's 3 methods with dispersion span 0.14 eV, or 14% of r²SCAN+rVV10's value.", "zero_point_term_to_add_eV": {"r²SCAN+rVV10": 0.07}}, {"quantity": "saddle's energy from the gas", "definition": "The energy of saddle 1 less that of the reactants apart. It's negative where the saddle lies below the gas's level.", "eV": {"r²SCAN+rVV10": 0.11, "HSE06-D3(BJ)": 0.23, "rev-vdW-DF2": 0.09, "RPBE": 0.44, "ωB97M-V on a cluster": 0.22}, "agreement": "The slab's 3 methods with dispersion agree on the sign, and span 0.14 eV, or 127% of r²SCAN+rVV10's value. RPBE, without dispersion, has the same sign as r²SCAN+rVV10.", "zero_point_term_to_add_eV": {"r²SCAN+rVV10": 0.15}}, {"quantity": "reverse barrier", "definition": "The energy of saddle 1 less that of the path's end. It's the largest such rise on the way back from the path's end.", "eV": {"r²SCAN+rVV10": 1.18, "HSE06-D3(BJ)": 1.17, "rev-vdW-DF2": 1.05, "RPBE": 1.13, "ωB97M-V on a cluster": 1.2}, "agreement": "The slab's 3 methods with dispersion span 0.13 eV, or 11% of r²SCAN+rVV10's value.", "zero_point_term_to_add_eV": {"r²SCAN+rVV10": -0.03}}, {"quantity": "adsorption energy", "definition": "The energy of the path's start less that of the reactants apart. It's negative where the gas binds, before it reacts. Only places near the reacting sites were searched.", "eV": {"r²SCAN+rVV10": -0.87, "HSE06-D3(BJ)": -0.8, "rev-vdW-DF2": -0.81, "RPBE": -0.58, "ωB97M-V on a cluster": -0.72}, "agreement": "The slab's 3 methods with dispersion agree on the sign, and span 0.07 eV, or 8% of r²SCAN+rVV10's value. RPBE, without dispersion, has the same sign as r²SCAN+rVV10.", "zero_point_term_to_add_eV": {"r²SCAN+rVV10": 0.07}}, {"quantity": "reaction energy", "definition": "The energy of the products apart less that of the reactants apart. It's negative where the step releases energy. The surface after was relaxed from this path's end, and may not be in its lowest form.", "eV": {"r²SCAN+rVV10": -0.73, "HSE06-D3(BJ)": -0.64, "rev-vdW-DF2": -0.62, "RPBE": -0.84, "ωB97M-V on a cluster": -0.68}, "agreement": "The slab's 3 methods with dispersion agree on the sign, and span 0.11 eV, or 15% of r²SCAN+rVV10's value. RPBE, without dispersion, has the same sign as r²SCAN+rVV10.", "zero_point_term_to_add_eV": {"r²SCAN+rVV10": 0.03}}, {"quantity": "reaction energy before anything leaves", "definition": "The energy of the path's end less that of the reactants apart.", "eV": {"r²SCAN+rVV10": -1.08, "HSE06-D3(BJ)": -0.94, "rev-vdW-DF2": -0.96, "RPBE": -0.69, "ωB97M-V on a cluster": -0.99}, "agreement": "The slab's 3 methods with dispersion agree on the sign, and span 0.14 eV, or 13% of r²SCAN+rVV10's value. RPBE, without dispersion, has the same sign as r²SCAN+rVV10.", "zero_point_term_to_add_eV": {"r²SCAN+rVV10": 0.18}}, {"quantity": "desorption energy of what leaves", "definition": "The energy of the products apart less that of the path's end. It includes the surface's relaxation afterwards, and no barrier to it was searched for.", "eV": {"r²SCAN+rVV10": 0.35, "HSE06-D3(BJ)": 0.29, "rev-vdW-DF2": 0.34, "RPBE": -0.15, "ωB97M-V on a cluster": 0.31}, "agreement": "The slab's 3 methods with dispersion agree on the sign, and span 0.06 eV, or 17% of r²SCAN+rVV10's value. RPBE, without dispersion, has the opposite sign to r²SCAN+rVV10.", "zero_point_term_to_add_eV": {"r²SCAN+rVV10": -0.14}}], "rate_constants": {"about": "log₁₀ of rates in s⁻¹ over one saddle at one site, by harmonic transition-state theory. Each takes its method's energies, and r²SCAN+rVV10's quantum vibrations of the atoms that the zero-point terms cover, with those under 50 cm⁻¹ raised to that. The spread is that of the methods with dispersion. It isn't the whole error, since tunnelling, other paths, anharmonic motion and the other atoms' entropy are left out. None is given where a barrier is too low for the theory, or from a molecule that the method binds by under 3kT. They haven't been checked against measurements, and aren't rates of growth or etching.", "tables": [{"of": "From the gas over saddle 1. It's for a free site and an ideal gas at 1 Torr, and holds while adsorbed molecules mostly desorb again. None is given where they would mostly fill the site.", "rates": [{"celsius": 250, "log10_per_second": {"r²SCAN+rVV10": 0.1, "HSE06-D3(BJ)": -1.2, "rev-vdW-DF2": 0.2, "RPBE": -3.1, "ωB97M-V on a cluster": -1.0}, "spread_in_decades": 1.4}, {"celsius": 600, "log10_per_second": {"r²SCAN+rVV10": 0.9, "HSE06-D3(BJ)": 0.2, "rev-vdW-DF2": 1.0, "RPBE": -1.0, "ωB97M-V on a cluster": 0.3}, "spread_in_decades": 0.8}]}, {"of": "From the path's start over saddle 1. The molecule can desorb instead, so this doesn't rank gases by how readily they react.", "rates": [{"celsius": 25, "log10_per_second": {"r²SCAN+rVV10": -5.2, "HSE06-D3(BJ)": -6.3, "rev-vdW-DF2": -3.9, "RPBE": -5.9, "ωB97M-V on a cluster": -4.6}, "spread_in_decades": 2.4}, {"celsius": 250, "log10_per_second": {"r²SCAN+rVV10": 2.5, "HSE06-D3(BJ)": 1.9, "rev-vdW-DF2": 3.3, "RPBE": 2.2, "ωB97M-V on a cluster": 2.9}, "spread_in_decades": 1.4}, {"celsius": 600, "log10_per_second": {"r²SCAN+rVV10": 6.6, "HSE06-D3(BJ)": 6.3, "rev-vdW-DF2": 7.1, "RPBE": 6.4, "ωB97M-V on a cluster": 6.9}, "spread_in_decades": 0.8}]}, {"of": "Backwards from the path's end over saddle 1. The molecule can desorb instead, so this doesn't rank gases by how readily they react. ", "rates": [{"celsius": 25, "log10_per_second": {"r²SCAN+rVV10": -7.1, "HSE06-D3(BJ)": -6.9, "rev-vdW-DF2": -4.9, "RPBE": null, "ωB97M-V on a cluster": -7.4}, "spread_in_decades": 2.5}, {"celsius": 250, "log10_per_second": {"r²SCAN+rVV10": 1.4, "HSE06-D3(BJ)": 1.5, "rev-vdW-DF2": 2.6, "RPBE": null, "ωB97M-V on a cluster": 1.1}, "spread_in_decades": 1.5}]}]}, "notes": ["A separate search over sites and conformers found no product of this equation alone that lies more than 0.05 eV below this path's."], "states": {"about": "All of these are r²SCAN+rVV10's, unless a key names another method. An atom's number is its place in the cell, and a bonded neighbour is any atom within about 1.3 times the sum of the covalent radii, which at a saddle can be a mere contact. Energies count from the surface before the step, with any arriving gas far away. An imaginary wavenumber is from DFT's curvature along a direction that the optimiser's model gave, so its size is roughly a lower limit. Stiff vibrations are the harmonic ones above 1300 cm⁻¹, of the atoms around the reacting bonds alone. A slab's gap and edges are those of the whole thin slab at its k-points, surface states and underside included, so they aren't the material's own. Where a molecule has no bound empty level, its LUMO is a state of its box. The dipole is the whole cell's, and is positive where its positive end is on top. Bader's charges are from VASP's smooth valence density, in basins that critic2 found, and in tests lay up to 0.23 e from those of our DFT code (about 6% of Si's, and 10% of H's). ", "in_order": [{"state": "the surface before the step", "is": "a minimum", "lengths_Å": {"Si81–N111": 1.71}, "stiff_vibrations_per_cm": [1583, 3484, 3585], "bonded_neighbours_Å": {"Si81": "O85 1.62, O57 1.62, O78 1.63, N111 1.71", "N111": "H113 1.01, H112 1.02, Si81 1.71"}, "bader_charges_e": {"Si81": 3.21, "N111": -1.68}, "gap_eV": {"r²SCAN+rVV10": 6.04, "HSE06-D3(BJ)": 6.96}, "band_edges_from_the_vacuum_eV": {"r²SCAN+rVV10": {"highest_filled": -7.45, "lowest_empty": -1.41}, "HSE06-D3(BJ)": {"highest_filled": -8.25, "lowest_empty": -1.28}}, "dipole_e_Å": 0.07}, {"state": "the arriving gas", "is": "a molecule of HF", "lengths_Å": {"F114–H115": 0.92}, "stiff_vibrations_per_cm": [4055], "bonded_neighbours_Å": {"F114": "H115 0.92", "H115": "F114 0.92"}, "bader_charges_e": {"F114": -0.77, "H115": 0.77}, "homo_lumo_gap_eV": {"r²SCAN+rVV10": 9.72, "HSE06-D3(BJ)": 10.73}}, {"state": "the path's start", "is": "a minimum", "energy_eV": -0.87, "lengths_Å": {"Si81–F114": 3.39, "N111–H115": 1.42, "F114–H115": 1.06, "Si81–N111": 1.76}, "stiff_vibrations_per_cm": [1358, 1588, 1759, 3432, 3526], "bonded_neighbours_Å": {"Si81": "O78 1.61, O85 1.61, O57 1.61, N111 1.76", "N111": "H113 1.02, H112 1.02, Si81 1.76", "F114": "H115 1.06", "H115": "F114 1.06"}, "bader_charges_e": {"Si81": 3.21, "N111": -1.63, "F114": -0.79, "H115": 0.68, "sum over the atoms from the gas": -0.12}, "gap_eV": {"r²SCAN+rVV10": 6.53, "HSE06-D3(BJ)": 7.59}, "dipole_e_Å": -0.03}, {"state": "saddle 1", "is": "a saddle", "energy_eV": 0.11, "lengths_Å": {"Si81–F114": 2.37, "N111–H115": 1.03, "F114–H115": 1.75, "Si81–N111": 1.87}, "angles_deg": {"H115–F114–Si81": 68, "N111–Si81–F114": 67, "F114–H115–N111": 114, "Si81–N111–H115": 105}, "imaginary_wavenumber_per_cm": 247, "stiff_vibrations_per_cm": [1319, 1572, 1653, 3253, 3316, 3493], "bonded_neighbours_Å": {"Si81": "O78 1.60, O85 1.62, O57 1.63, N111 1.87", "F114": "none", "H115": "N111 1.03"}, "bader_charges_e": {"Si81": 3.2, "N111": -1.53, "F114": -0.83, "H115": 0.55}, "gap_eV": {"r²SCAN+rVV10": 6.06, "HSE06-D3(BJ)": 7.14}, "dipole_e_Å": 0.1}, {"state": "intermediate 1", "is": "a minimum", "energy_eV": -0.86, "lengths_Å": {"Si81–F114": 1.66, "N111–H115": 1.02, "F114–H115": 2.43, "Si81–N111": 2.04}}, {"state": "saddle 2", "is": "a saddle", "energy_eV": -0.73, "lengths_Å": {"Si81–F114": 1.6, "N111–H115": 1.02, "F114–H115": 2.65, "Si81–N111": 2.62}, "angles_deg": {"H115–F114–Si81": 87, "N111–Si81–F114": 70, "F114–H115–N111": 74, "Si81–N111–H115": 103}, "stiff_vibrations_per_cm": [1652, 1656, 3438, 3561, 3570], "bonded_neighbours_Å": {"Si81": "F114 1.60, O85 1.62, O57 1.62, O78 1.64", "F114": "Si81 1.60", "H115": "N111 1.02"}, "bader_charges_e": {"Si81": 3.26, "N111": -1.24, "F114": -0.85, "H115": 0.41}, "gap_eV": {"r²SCAN+rVV10": 5.71, "HSE06-D3(BJ)": 6.68}, "dipole_e_Å": 0.06}, {"state": "the path's end", "is": "a minimum", "energy_eV": -1.08, "lengths_Å": {"Si81–F114": 1.58, "N111–H115": 1.02, "F114–H115": 2.98, "Si81–N111": 4.26}, "stiff_vibrations_per_cm": [1640, 1648, 3431, 3546, 3561], "bonded_neighbours_Å": {"Si81": "F114 1.58, O57 1.61, O85 1.61, O78 1.61", "F114": "Si81 1.58", "H115": "N111 1.02"}, "bader_charges_e": {"Si81": 3.26, "N111": -1.33, "F114": -0.85, "H115": 0.46}, "gap_eV": {"r²SCAN+rVV10": 6.2, "HSE06-D3(BJ)": 7.15}, "dipole_e_Å": 0.38, "other_bonds_since_the_reactants": "Si83–N111 formed"}, {"state": "the surface after the step", "is": "a minimum", "lengths_Å": {"Si81–F114": 1.58}, "bonded_neighbours_Å": {"Si81": "F114 1.58, O85 1.61, O57 1.61, O78 1.61", "F114": "Si81 1.58"}, "bader_charges_e": {"Si81": 3.26, "F114": -0.84}, "gap_eV": {"r²SCAN+rVV10": 6.68, "HSE06-D3(BJ)": 7.75}, "band_edges_from_the_vacuum_eV": {"r²SCAN+rVV10": {"highest_filled": -8.22, "lowest_empty": -1.53}, "HSE06-D3(BJ)": {"highest_filled": -9.16, "lowest_empty": -1.4}}, "dipole_e_Å": -0.08}, {"state": "the leaving gas", "is": "a molecule of NH₃", "lengths_Å": {"N111–H115": 1.01}, "stiff_vibrations_per_cm": [1663, 1666, 3449, 3570, 3575], "bonded_neighbours_Å": {"H115": "N111 1.01"}, "bader_charges_e": {"N111": -1.24, "H115": 0.41}, "homo_lumo_gap_eV": {"r²SCAN+rVV10": 6.21, "HSE06-D3(BJ)": 6.75}}]}, "structures": {"about": "Positions in Å of the reacting groups and the atoms that hold them, with the vacuum along +z. The minima and saddles are r²SCAN+rVV10's. The slab is periodic in its plane, so two bonded atoms may be printed a cell apart."}, "run_times": ["relaxations with the learned potential PET-MAD and D3(BJ) (113 atoms): 50 s on 8 vCPUs (Intel Xeon).", "search for the step's paths with the learned potential PET-MAD and D3(BJ) (115 atoms): 4,362 s on 16 vCPUs (AMD EPYC).", "starts for a second search with the learned potential PET-MAD and D3(BJ) (115 atoms): 235 s on 8 vCPUs (Intel Xeon).", "searches for saddles and their ends with a learned potential, and not DFT (115 atoms): 106 s on one shared H100.", "single points on a second search's paths with the learned potential PET-MAD and D3(BJ) (115 atoms): 173 s on 4 vCPUs (AMD EPYC).", "search for the lowest product with the learned potential PET-MAD and D3(BJ) (115 atoms): 244 s on 16 vCPUs (Intel Xeon).", "first guesses at the step's saddles with the learned potential PET-MAD and D3(BJ) (115 atoms): 367 s on 16 vCPUs (AMD EPYC).", "relaxations with a learned potential, and not DFT (111 atoms): 29 s on one shared H100.", "checks of the proposed structures with the learned potential PET-MAD and D3(BJ) (115 atoms): 43 s on 8 vCPUs (AMD EPYC).", "search for adsorbed complexes with the learned potential PET-MAD and D3(BJ) (115 atoms): 663 s on 16 vCPUs (AMD EPYC).", "single points of a molecule or a capped cluster in HSE06-D3(BJ), ωB97M-V, r²SCAN+rVV10, in a triple-zeta basis, in PySCF, 6 runs (18 to 22 atoms): 131 to 171 s each on 16 vCPUs (AMD EPYC).", "single points of a molecule or a capped cluster in HSE06-D3(BJ), ωB97M-V, r²SCAN+rVV10, in a triple-zeta basis, in PySCF, 2 runs (2 to 4 atoms): 8 to 10 s each on 8 vCPUs (AMD EPYC)."]}